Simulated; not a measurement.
{"formula": "SrBe2AsP", "space_group": "I4mm", "property": "spin–orbit splittings at the band edges", "method": {"name": "r²SCAN with spin–orbit coupling", "program": "dft", "known_error": "In our tests on 11 semiconductors with no atom heavier than tellurium, r²SCAN's split-off energies were typically 5% under the measured ones (in Carrier and Wei, arXiv:cond-mat/0403409), while its gaps are usually too narrow, and its spin splittings have had only one test against measurement (Sakano et al., arXiv:1205.3005)."}, "notes": ["The bands, and so the gap, were made self-consistent with spin–orbit coupling, with no atom moved.", "Coordinates of k are in the reciprocal axes of the conventional cell."], "values": {"r²SCAN_gap_without_the_coupling_eV": 0.94, "r²SCAN_gap_with_the_coupling_eV": 0.86, "valence_top_at": "Γ", "conduction_bottom_at": "zone-boundary point k = (0, 0, 1)", "valence_split_off_energy_eV": 0.21, "valence_spin_splitting_meV": 0, "valence_spin_splitting_coefficient_α_eV_Å": "under 0.05", "conduction_spin_splitting_meV": 0, "conduction_spin_splitting_coefficient_α_eV_Å": "under 0.05"}, "structure": {"cell": {"a": 3.732, "c": 12.677}, "sites": [["Sr", "2a", 0, 0, 0], ["Be", "4b", 0, 0.5, 0.2431], ["As", "2a", 0, 0, 0.3499], ["P", "2a", 0, 0, 0.6447]], "relaxed_in": "r²SCAN", "starting_structure": "a calculated one from the Open Quantum Materials Database"}, "ground_state": {"method": "r²SCAN", "program": "dft", "energy_above_hull_meV_per_atom": 4, "magnetic_order": "none"}, "notes_on_the_results": {"notes": ["Without the coupling, the valence edge at Γ has three levels within 202 meV. With it, the second pair of levels there lies 95 meV lower than the first, and the third 330 meV lower. That fits one threefold level which the crystal field has split, with a split-off energy of 213 meV, though the levels' orbitals weren't examined.", "Without the coupling, the conduction edge isn't a threefold level that lies clear of the other bands, so it gets no split-off energy.", "Spins at the valence edge: the band's two branches lie within 1 meV of each other. Near Γ they have no splitting that is linear in k, or one with a coefficient under 0.05 eV Å.", "Spins at the conduction edge: the band's two branches lie within 1 meV of each other. Near the zone-boundary point k = (0, 0, 1) they have no splitting that is linear in k, or one with a coefficient under 0.05 eV Å.", "The remaining notes are on the crystal's structure and ground state.", "At its size, the gap in r²SCAN is typically 20 to 40% too narrow, by our tests, and can be under half the real one."]}, "run_times": {"this_property": ["r²SCAN+SOC single point with band energies (5 atoms, 147 k-points, with a search for the band edges over many further k-points): 20 s on 16 vCPUs (Intel Xeon)."]}}